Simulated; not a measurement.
{"formula": "CrNiPt3", "space_group": "Cmcm", "property": "magnetocrystalline anisotropy and orbital moments", "method": {"name": "r²SCAN with spin–orbit coupling, in the projected form, by second variation, summed by tetrahedra", "program": "dft", "known_error": "On 20 ferromagnetic metals in our tests, given their measured structures and orders, it had the measured easy direction for 16 and the anisotropy constant within a factor of two for 10, but another order can reverse its sign. r²SCAN has no unique form for spins that can tilt. On 60 random magnets with small cells, in the DFT code but with smearing, older PAW data and coarser k-meshes, the spin–orbit part in its multicollinear form, which we trust less, differed from the projected form's by a median of 21%, and had the other sign for 6. In the projected form, second variation came within 10% of self-consistent runs for 56 of the 58 of those that had both."}, "notes": ["In the calculated order, spins are parallel out to 2.72 Å, and opposed in all of the Cr–Ni pairs at 3.71 Å and in none of the Cr–Cr pairs at 3.85 Å. The real crystal's pattern can be another.", "With so heavy an element, second variation can be a third off a self-consistent result.", "The anisotropy is for 0 K, and includes the dipolar energy. We haven't tested the orbital moments against measurements.", "An element's sites are numbered as they come in the structure.", "The remaining notes are on the crystal's structure and ground state.", "r²SCAN puts the magnetic metals Cr, Fe and Co too low in energy beside many of their compounds, so one that has been made can seem unstable, most of all where that element is among its competing phases.", "r²SCAN can give a metal moments that are too large, or that the real one lacks, and can choose the wrong order."], "structure": {"cell": {"a": 3.858, "b": 18.879, "c": 3.844}, "sites": [["Cr", "4c", 0, 0.1521, 0.25], ["Ni", "4c", 0, 0.3486, 0.25], ["Pt", "4c", 0, 0.5553, 0.25], ["Pt", "4c", 0, 0.7501, 0.25], ["Pt", "4c", 0, 0.9429, 0.25]], "relaxed_in": "r²SCAN", "starting_structure": "a calculated one from the Alexandria database"}, "values": {"anisotropy_constant_MJ_per_m3": 4.3, "anisotropy_energy_meV_per_magnetic_atom": 0.94, "easy_axis": "a", "hard_axis": "b", "direction_is_clear_of_the_k_point_error": true, "orbital_moments_μB": {"spins along a": {"Cr": 0.102, "Ni": -0.018, "Pt1": -0.009, "Pt3": -0.008}, "spins along c": {"Cr": 0.094, "Ni": -0.006, "Pt1": -0.026, "Pt3": 0.029}}}, "ground_state": {"method": "r²SCAN", "program": "dft", "energy_above_hull_meV_per_atom": 26, "magnetic_order": "antiferromagnetic"}, "notes_on_the_results": {"notes": ["Spin–orbit coupling is added to the collinear state by second variation. In r²SCAN the spin moments within atomic spheres are Cr ±2.83, Ni ±0.90, Pt1 ±0.09, Pt3 ±0.11 μB. The magnetic atoms are taken to be those of Cr and Ni.", "The easiest direction is a. Spins along c cost 0.94 meV per magnetic atom more, and along b, the hardest, 1.78. The barrier between the first two is K = 4.30 MJ/m³, to within about 0.32 from the k-points and how they are summed.", "In meV per magnetic atom, the energy along c less that along a is made of +0.80 from spin–orbit coupling in second variation with smearing, +0.14 from removing the smearing and +0.00 from the dipolar fields between the atoms (without a sample's shape). Half the change in each element's spin–orbit energy is Cr −0.03, Ni −0.07, Pt +1.03. That splits what two elements cause together equally between them, and would add up to the first part if second order were exact.", "Orbital moments are means over a site's atoms, projected on orthogonalised (Löwdin) atomic orbitals, in second variation, and positive where parallel to the atom's spin.", "The dipolar part is summed over the spin density of the run without spin–orbit coupling. It leaves out each atom's field on itself, taking an atom to be all the points that lie nearest to it.", "In its projected form, r²SCAN sees the spin density only along the direction that is being tested, so a tilt of the spins away from that direction has no exchange field.", "The finest k-mesh has 5,400 points. The directions' energies are summed on it by tetrahedra, which have no smearing but converge more slowly with the k-mesh. The density, the spin and orbital moments and the elements' shares have a Gaussian smearing of 0.1 eV. The PAW data and the cutoff, of 627 eV, are the defaults of the DFT code."]}, "run_times": {"this_property": ["r²SCAN single point (20 atoms, 200 k-points, spin-polarised): 44 s on 16 vCPUs (Intel Xeon).", "NumPy and SciPy, dipolar sum over the spin density: 8 s on 16 vCPUs (Intel Xeon).", "r²SCAN single point with force-theorem magnetic anisotropy, continued from the converged state, 2 runs (20 atoms, 200 k-points, spin-polarised): 12 min (1,600-point k-mesh for the non-self-consistent bands) and 35 min (5,400-point k-mesh for the non-self-consistent bands) on 16 vCPUs (Intel Xeon).", "Together these used 13 vCPU-hours."]}}